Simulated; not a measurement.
{"material": "amorphous Zr₀.₆Al₀.₄O₁.₈ on 4H-SiC", "family": "amorphous insulators on GaN and silicon carbide", "design": {"channel": "4H-SiC", "host": "Zr", "guest": "Al", "share": 0.4, "nitrogen": 0}, "what": "one periodic stack of amorphous Zr₀.₆Al₀.₄O₁.₈ and 4H-SiC(0001), with two interfaces", "formula": "Al14Zr21C120H24O75Si120", "method": "Quenched from the melt with the learned potential PET-MAD, and partly relaxed in r²SCAN with the channel's inner planes held. The barriers use this stack's line-up, HSE06 edges for the channel, and dielectric-dependent PBE0 edges for the vibrating glass. The channel is two mirrored halves, whose backs are capped with hydrogen and face each other across a gap.", "check_against_measurements": {"summary": "Barriers for holes were compared with 18 photoemission values from three groups, mostly of simple oxides on GaN. A change of insulator within one group's values was 0.63 eV off, against 1.03 eV for predicting no change, but among the metal oxides alone it was hardly better than predicting no change. Barriers for electrons failed the same check (1.6 eV off, no better than no change), and oxynitrides, the interface's own dipole and the other properties are unchecked.", "properties": {"barrier for holes": {"bar": "missed, with an error in a change of 0.63 eV, where 0.5 was allowed and predicting no change gives 1.03", "least_change_taken_as_resolved": "0.65 eV"}}, "failed": {"barrier for electrons": "an error in a change of 1.63 eV, against a bar of 0.50 and 1.60 for predicting no change"}}, "known_limit": "Against 12 measured cases on GaN and SiC, ten of this method's conduction edges were within about 0.8 eV, as often high as low. MgO's was about 3 eV too low, and that of an oxide of Al and Ti 1.5 eV too high. So a change in the barrier for electrons between insulators was no better than predicting none.", "caveats": ["By our own rule, a cell is partly crystallised if its cations' strongest Bragg peak is over half a perfect crystal's. Glassy ones have 0.15 to 0.4 of it, and some lie between.", "The hybrid's gaps of these glasses can miss those of real films by about 2 eV either way. Silica's is 9.9 eV against a measured 8.9 (Afanas'ev and Stesmans, 2000), and MgO's barriers on GaN are 2.3 eV for holes and 0.1 for electrons, against a measured 1.2 and 2.8 (Supardan and colleagues, 2019)."], "quench_ps": 13.8, "partly_crystallised": false, "strongest_bragg_peak_of_the_cations": 0.34, "barriers_ev": {"electrons": 0.424, "holes": 2.517}, "r2scan_gap_at_one_k_point_ev": 2.641, "largest_force_left_ev_angstrom": 0.039, "structure_from_learned_potential": {"lattice_angstrom": [[9.228, 5.328, 0.0], [-9.228, 5.328, 0.0], [0.0, 0.0, 43.456]], "sites_fractional": [["Si", 0.0035, 0.5005, 0.6302], ["Si", 0.1679, 0.8307, 0.6334], ["Si", 0.0033, 0.0055, 0.6297], ["Si", 0.1683, 0.3371, 0.6308], ["Si", 0.3396, 0.67, 0.6304], ["Si", 0.3316, 0.166, 0.6315], ["Si", 0.4986, 0.5, 0.629], ["Si", 0.6706, 0.8364, 0.6308], ["Si", 0.5055, 0.0034, 0.6337], ["Si", 0.6632, 0.3332, 0.6317], ["Si", 0.8346, 0.6712, 0.6327], ["Si", 0.8348, 0.1688, 0.6304], ["C", 0.1701, 0.668, 0.6166], ["C", 0.3355, 0.9993, 0.6185], ["C", 0.1689, 0.1707, 0.6161], ["C", 0.3336, 0.5014, 0.6155], ["C", 0.5046, 0.8386, 0.617], ["C", 0.4987, 0.3326, 0.6161], ["C", 0.6679, 0.6681, 0.6165], ["C", 0.8349, 0.0023, 0.6158], ["C", 0.6673, 0.1691, 0.6171], ["C", 0.8332, 0.502, 0.6183], ["C", 0.0027, 0.8353, 0.6173], ["C", 0.0013, 0.3335, 0.6156], ["Si", 0.1674, 0.6672, 0.5731], ["Si", 0.3338, 0.9995, 0.5739], ["Si", 0.1671, 0.1675, 0.5727], ["Si", 0.3329, 0.5, 0.5724], ["Si", 0.5008, 0.8348, 0.5732], ["Si", 0.4996, 0.3327, 0.5727], ["Si", 0.6672, 0.6672, 0.5729], ["Si", 0.8334, 0.0003, 0.5726], ["Si", 0.6663, 0.1669, 0.5732], ["Si", 0.8329, 0.5004, 0.5736], ["Si", 0.0006, 0.8333, 0.5734], ["Si", 0.0003, 0.3331, 0.5725], ["C", 0.1667, 0.5, 0.5583], ["C", 0.3333, 0.8333, 0.5583], ["C", 0.1667, 1.0, 0.5583], ["C", 0.3333, 0.3333, 0.5583], ["C", 0.5, 0.6667, 0.5583], ["C", 0.5, 0.1667, 0.5583], ["C", 0.6667, 0.5, 0.5583], ["C", 0.8333, 0.8333, 0.5583], ["C", 0.6667, 1.0, 0.5583], ["C", 0.8333, 0.3333, 0.5583], ["C", 0.0, 0.6667, 0.5583], ["C", 0.0, 0.1667, 0.5583], ["Si", 0.1667, 0.5, 0.5147], ["Si", 0.3333, 0.8333, 0.5147], ["Si", 0.1667, 1.0, 0.5147], ["Si", 0.3333, 0.3333, 0.5147], ["Si", 0.5, 0.6667, 0.5147], ["Si", 0.5, 0.1667, 0.5147], ["Si", 0.6667, 0.5, 0.5147], ["Si", 0.8333, 0.8333, 0.5147], ["Si", 0.6667, 1.0, 0.5147], ["Si", 0.8333, 0.3333, 0.5147], ["Si", 0.0, 0.6667, 0.5147], ["Si", 0.0, 0.1667, 0.5147], ["C", 0.1667, 0.6667, 0.5002], ["C", 0.3333, 0.0, 0.5002], ["C", 0.1667, 0.1667, 0.5002], ["C", 0.3333, 0.5, 0.5002], ["C", 0.5, 0.8333, 0.5002], ["C", 0.5, 0.3333, 0.5002], ["C", 0.6667, 0.6667, 0.5002], ["C", 0.8333, 0.0, 0.5002], ["C", 0.6667, 0.1667, 0.5002], ["C", 0.8333, 0.5, 0.5002], ["C", 0.0, 0.8333, 0.5002], ["C", 0.0, 0.3333, 0.5002], ["Si", 0.1667, 0.6667, 0.4568], ["Si", 0.3333, 0.0, 0.4568], ["Si", 0.1667, 0.1667, 0.4568], ["Si", 0.3333, 0.5, 0.4568], ["Si", 0.5, 0.8333, 0.4568], ["Si", 0.5, 0.3333, 0.4568], ["Si", 0.6667, 0.6667, 0.4568], ["Si", 0.8333, 0.0, 0.4568], ["Si", 0.6667, 0.1667, 0.4568], ["Si", 0.8333, 0.5, 0.4568], ["Si", 0.0, 0.8333, 0.4568], ["Si", 0.0, 0.3333, 0.4568], ["C", 1.0, 0.5, 0.4424], ["C", 0.1667, 0.8333, 0.4424], ["C", 0.0, 0.0, 0.4424], ["C", 0.1667, 0.3333, 0.4424], ["C", 0.3333, 0.6667, 0.4424], ["C", 0.3333, 0.1667, 0.4424], ["C", 0.5, 0.5, 0.4424], ["C", 0.6667, 0.8333, 0.4424], ["C", 0.5, 1.0, 0.4424], ["C", 0.6667, 0.3333, 0.4424], ["C", 0.8333, 0.6667, 0.4424], ["C", 0.8333, 0.1667, 0.4424], ["Si", 1.0, 0.5, 0.3989], ["Si", 0.1667, 0.8333, 0.3989], ["Si", 0.0, 0.0, 0.3989], ["Si", 0.1667, 0.3333, 0.3989], ["Si", 0.3333, 0.6667, 0.3989], ["Si", 0.3333, 0.1667, 0.3989], ["Si", 0.5, 0.5, 0.3989], ["Si", 0.6667, 0.8333, 0.3989], ["Si", 0.5, 1.0, 0.3989], ["Si", 0.6667, 0.3333, 0.3989], ["Si", 0.8333, 0.6667, 0.3989], ["Si", 0.8333, 0.1667, 0.3989], ["C", 0.1667, 0.6667, 0.3843], ["C", 0.3333, 0.0, 0.3843], ["C", 0.1667, 0.1667, 0.3843], ["C", 0.3333, 0.5, 0.3843], ["C", 0.5, 0.8333, 0.3843], ["C", 0.5, 0.3333, 0.3843], ["C", 0.6667, 0.6667, 0.3843], ["C", 0.8333, 0.0, 0.3843], ["C", 0.6667, 0.1667, 0.3843], ["C", 0.8333, 0.5, 0.3843], ["C", 0.0, 0.8333, 0.3843], ["C", 0.0, 0.3333, 0.3843], ["H", 0.1667, 0.6667, 0.3597], ["H", 0.3333, 0.0, 0.3597], ["H", 0.1667, 0.1667, 0.3597], ["H", 0.3333, 0.5, 0.3597], ["H", 0.5, 0.8333, 0.3597], ["H", 0.5, 0.3333, 0.3597], ["H", 0.6667, 0.6667, 0.3597], ["H", 0.8333, 0.0, 0.3597], ["H", 0.6667, 0.1667, 0.3597], ["H", 0.8333, 0.5, 0.3597], ["H", 0.0, 0.8333, 0.3597], ["H", 0.0, 0.3333, 0.3597], ["Si", 0.0025, 0.5053, 0.0006], ["Si", 0.1734, 0.8407, 0.0008], ["Si", 0.0009, 0.0018, 0.9997], ["Si", 0.1649, 0.3384, 0.9997], ["Si", 0.3374, 0.6747, 0.0005], ["Si", 0.3326, 0.1729, 0.0001], ["Si", 0.5027, 0.5043, 0.9994], ["Si", 0.6689, 0.8376, 0.9993], ["Si", 0.5008, 0.0059, 0.999], ["Si", 0.6698, 0.3402, 0.9998], ["Si", 0.8367, 0.6711, 0.0007], ["Si", 0.8361, 0.1695, 0.9995], ["C", 0.1704, 0.6722, 0.0148], ["C", 0.3361, 0.0073, 0.0146], ["C", 0.1649, 0.171, 0.0142], ["C", 0.335, 0.5047, 0.0134], ["C", 0.5032, 0.8391, 0.0143], ["C", 0.5011, 0.3379, 0.0142], ["C", 0.6683, 0.6701, 0.014], ["C", 0.8348, 0.0022, 0.0141], ["C", 0.669, 0.1709, 0.0131], ["C", 0.8363, 0.505, 0.0149], ["C", 0.004, 0.8373, 0.0143], ["C", 0.0002, 0.337, 0.0145], ["Si", 0.1674, 0.6677, 0.0581], ["Si", 0.3339, 0.0014, 0.0579], ["Si", 0.166, 0.1674, 0.0578], ["Si", 0.3337, 0.5007, 0.0576], ["Si", 0.5006, 0.8344, 0.0577], ["Si", 0.5002, 0.3342, 0.0577], ["Si", 0.6667, 0.667, 0.0577], ["Si", 0.8335, 0.0002, 0.0577], ["Si", 0.6669, 0.1672, 0.0573], ["Si", 0.8337, 0.5007, 0.058], ["Si", 0.0008, 0.834, 0.0579], ["Si", 0.9998, 0.3336, 0.0579], ["C", 0.1667, 0.5, 0.0723], ["C", 0.3333, 0.8333, 0.0723], ["C", 0.1667, 1.0, 0.0723], ["C", 0.3333, 0.3333, 0.0723], ["C", 0.5, 0.6667, 0.0723], ["C", 0.5, 0.1667, 0.0723], ["C", 0.6667, 0.5, 0.0723], ["C", 0.8333, 0.8333, 0.0723], ["C", 0.6667, 1.0, 0.0723], ["C", 0.8333, 0.3333, 0.0723], ["C", 0.0, 0.6667, 0.0723], ["C", 0.0, 0.1667, 0.0723], ["Si", 0.1667, 0.5, 0.1159], ["Si", 0.3333, 0.8333, 0.1159], ["Si", 0.1667, 1.0, 0.1159], ["Si", 0.3333, 0.3333, 0.1159], ["Si", 0.5, 0.6667, 0.1159], ["Si", 0.5, 0.1667, 0.1159], ["Si", 0.6667, 0.5, 0.1159], ["Si", 0.8333, 0.8333, 0.1159], ["Si", 0.6667, 1.0, 0.1159], ["Si", 0.8333, 0.3333, 0.1159], ["Si", 0.0, 0.6667, 0.1159], ["Si", 0.0, 0.1667, 0.1159], ["C", 0.1667, 0.6667, 0.1304], ["C", 0.3333, 0.0, 0.1304], ["C", 0.1667, 0.1667, 0.1304], ["C", 0.3333, 0.5, 0.1304], ["C", 0.5, 0.8333, 0.1304], ["C", 0.5, 0.3333, 0.1304], ["C", 0.6667, 0.6667, 0.1304], ["C", 0.8333, 0.0, 0.1304], ["C", 0.6667, 0.1667, 0.1304], ["C", 0.8333, 0.5, 0.1304], ["C", 0.0, 0.8333, 0.1304], ["C", 0.0, 0.3333, 0.1304], ["Si", 0.1667, 0.6667, 0.1738], ["Si", 0.3333, 0.0, 0.1738], ["Si", 0.1667, 0.1667, 0.1738], ["Si", 0.3333, 0.5, 0.1738], ["Si", 0.5, 0.8333, 0.1738], ["Si", 0.5, 0.3333, 0.1738], ["Si", 0.6667, 0.6667, 0.1738], ["Si", 0.8333, 0.0, 0.1738], ["Si", 0.6667, 0.1667, 0.1738], ["Si", 0.8333, 0.5, 0.1738], ["Si", 0.0, 0.8333, 0.1738], ["Si", 0.0, 0.3333, 0.1738], ["C", 1.0, 0.5, 0.1882], ["C", 0.1667, 0.8333, 0.1882], ["C", 0.0, 0.0, 0.1882], ["C", 0.1667, 0.3333, 0.1882], ["C", 0.3333, 0.6667, 0.1882], ["C", 0.3333, 0.1667, 0.1882], ["C", 0.5, 0.5, 0.1882], ["C", 0.6667, 0.8333, 0.1882], ["C", 0.5, 1.0, 0.1882], ["C", 0.6667, 0.3333, 0.1882], ["C", 0.8333, 0.6667, 0.1882], ["C", 0.8333, 0.1667, 0.1882], ["Si", 1.0, 0.5, 0.2318], ["Si", 0.1667, 0.8333, 0.2318], ["Si", 0.0, 0.0, 0.2318], ["Si", 0.1667, 0.3333, 0.2318], ["Si", 0.3333, 0.6667, 0.2318], ["Si", 0.3333, 0.1667, 0.2318], ["Si", 0.5, 0.5, 0.2318], ["Si", 0.6667, 0.8333, 0.2318], ["Si", 0.5, 1.0, 0.2318], ["Si", 0.6667, 0.3333, 0.2318], ["Si", 0.8333, 0.6667, 0.2318], ["Si", 0.8333, 0.1667, 0.2318], ["C", 0.1667, 0.6667, 0.2463], ["C", 0.3333, 0.0, 0.2463], ["C", 0.1667, 0.1667, 0.2463], ["C", 0.3333, 0.5, 0.2463], ["C", 0.5, 0.8333, 0.2463], ["C", 0.5, 0.3333, 0.2463], ["C", 0.6667, 0.6667, 0.2463], ["C", 0.8333, 0.0, 0.2463], ["C", 0.6667, 0.1667, 0.2463], ["C", 0.8333, 0.5, 0.2463], ["C", 0.0, 0.8333, 0.2463], ["C", 0.0, 0.3333, 0.2463], ["H", 0.1667, 0.6667, 0.2709], ["H", 0.3333, 0.0, 0.2709], ["H", 0.1667, 0.1667, 0.2709], ["H", 0.3333, 0.5, 0.2709], ["H", 0.5, 0.8333, 0.2709], ["H", 0.5, 0.3333, 0.2709], ["H", 0.6667, 0.6667, 0.2709], ["H", 0.8333, 0.0, 0.2709], ["H", 0.6667, 0.1667, 0.2709], ["H", 0.8333, 0.5, 0.2709], ["H", 0.0, 0.8333, 0.2709], ["H", 0.0, 0.3333, 0.2709], ["O", 0.6775, 0.3627, 0.963], ["O", 0.3298, 0.511, 0.9151], ["O", 0.5419, 0.6186, 0.7188], ["Al", 0.9147, 0.5066, 0.878], ["Zr", 0.3358, 0.5206, 0.6997], ["Zr", 0.6961, 0.7195, 0.7568], ["O", 0.2036, 0.8218, 0.7412], ["O", 0.7954, 0.3233, 0.7145], ["Al", 0.4136, 0.9072, 0.8117], ["Al", 0.5559, 0.2986, 0.8797], ["Zr", 0.5613, 0.4259, 0.7036], ["O", 0.7339, 0.398, 0.8944], ["O", 0.2198, 0.7356, 0.9125], ["O", 0.1157, 0.1746, 0.9078], ["O", 0.4876, 0.4914, 0.6666], ["O", 0.9221, 0.6345, 0.9103], ["O", 0.1605, 0.929, 0.8928], ["O", 0.3637, 0.6724, 0.6675], ["O", 0.9022, 0.8981, 0.9077], ["Zr", 0.1898, 0.6284, 0.7532], ["Zr", 0.1443, 0.5183, 0.9293], ["O", 0.0618, 0.6708, 0.8554], ["O", 0.0111, 0.4905, 0.6673], ["Al", 0.6253, 0.1758, 0.6977], ["Al", 0.2101, 0.8052, 0.8754], ["Al", 0.8676, 0.8555, 0.6887], ["O", 0.1522, 0.4454, 0.728], ["O", 0.3419, 0.6894, 0.9616], ["O", 0.3276, 0.7319, 0.7952], ["O", 0.8503, 0.1633, 0.962], ["O", 0.8141, 0.6794, 0.8539], ["O", 0.3801, 0.0111, 0.7849], ["Zr", 0.627, 0.6182, 0.8299], ["Zr", 0.5251, 0.6904, 0.9291], ["Al", 0.3587, 0.8488, 0.9402], ["O", 0.8364, 0.1764, 0.6682], ["O", 0.2545, 0.1031, 0.7485], ["O", 0.8908, 0.0502, 0.7829], ["Zr", 0.9762, 0.3358, 0.6966], ["Al", 0.8202, 0.8324, 0.8717], ["O", 0.4831, 0.9955, 0.9619], ["O", 0.6651, 0.8327, 0.9615], ["O", 0.1866, 0.8463, 0.9624], ["O", 0.1638, 0.8141, 0.6706], ["O", 0.0337, 0.176, 0.7215], ["Zr", 0.178, 0.1223, 0.7041], ["O", 0.3938, 0.5244, 0.8369], ["O", 0.9966, 0.9888, 0.9616], ["O", 0.0068, 0.5786, 0.7824], ["Zr", 0.6548, 0.3098, 0.8198], ["O", 0.7786, 0.0665, 0.8933], ["O", 0.3659, 0.7082, 0.7252], ["O", 0.8134, 0.7835, 0.7999], ["O", 0.531, 0.6141, 0.7882], ["Zr", 0.9407, 0.6612, 0.817], ["O", 0.3151, 0.159, 0.6689], ["Zr", 0.0708, 0.2519, 0.7654], ["O", 0.6533, 0.2397, 0.7754], ["O", 0.0154, 0.5121, 0.9634], ["O", 0.0153, 0.4356, 0.8959], ["O", 0.32, 0.1858, 0.9631], ["Zr", 0.3085, 0.3154, 0.9316], ["O", 0.5038, 0.5095, 0.9607], ["O", 0.4958, 0.8561, 0.9096], ["Al", 0.0862, 0.7648, 0.707], ["O", 0.026, 0.8894, 0.7136], ["O", 0.6897, 0.8455, 0.6687], ["O", 0.574, 0.1648, 0.8595], ["Zr", 0.9085, 0.0799, 0.9281], ["Zr", 0.8324, 0.4462, 0.7531], ["O", 0.8479, 0.4326, 0.8391], ["O", 0.6393, 0.0534, 0.7257], ["O", 0.0798, 0.8804, 0.7989], ["O", 0.6552, 0.648, 0.9067], ["Al", 0.3661, 0.5939, 0.8021], ["O", 0.7363, 0.5163, 0.7987], ["O", 0.5548, 0.403, 0.8469], ["O", 0.7757, 0.8652, 0.7216], ["O", 0.2219, 0.4459, 0.7851], ["O", 0.6373, 0.3207, 0.6698], ["O", 0.5213, 0.2304, 0.7235], ["O", 0.8332, 0.6882, 0.6706], ["O", 0.4539, 0.2886, 0.794], ["Zr", 0.0199, 0.8191, 0.9321], ["O", 0.9734, 0.9772, 0.8501], ["O", 0.1653, 0.35, 0.9613], ["O", 0.1353, 0.1657, 0.8034], ["O", 0.0091, 0.5849, 0.7237], ["Al", 0.4514, 0.1816, 0.7619], ["O", 0.8441, 0.677, 0.9627], ["Zr", 0.3234, 0.3078, 0.8237], ["Zr", 0.5977, 0.9724, 0.8691], ["Al", 0.2033, 0.941, 0.7682], ["O", 0.001, 0.0126, 0.6676], ["O", 0.3493, 0.3423, 0.7165], ["Al", 0.9755, 0.9751, 0.8078], ["O", 0.4857, 0.3361, 0.9117], ["O", 0.6073, 0.009, 0.8155], ["O", 0.2862, 0.1876, 0.8599], ["O", 0.1681, 0.3457, 0.6692], ["O", 0.5287, 0.0132, 0.6721], ["O", 0.6551, 0.8118, 0.8557], ["O", 0.6065, 0.8539, 0.76], ["Al", 0.123, 0.0613, 0.8769], ["Zr", 0.7056, 0.5042, 0.9299], ["O", 0.7206, 0.5427, 0.7371], ["Zr", 0.7128, 0.065, 0.7716], ["Zr", 0.5744, 0.853, 0.7087], ["O", 0.3678, 0.8766, 0.8519], ["O", 0.9065, 0.2869, 0.7654]]}, "structure_after_r2scan": {"lattice_angstrom": [[9.228, 5.328, 0.0], [-9.228, 5.328, 0.0], [0.0, 0.0, 43.456]], "sites_fractional": [["Si", 0.9997, 0.4981, 0.6292], ["Si", 0.1642, 0.8266, 0.6334], ["Si", 0.9996, 0.0003, 0.6299], ["Si", 0.1639, 0.3341, 0.6302], ["Si", 0.339, 0.667, 0.6308], ["Si", 0.3279, 0.1621, 0.6316], ["Si", 0.4953, 0.4949, 0.6291], ["Si", 0.6677, 0.8324, 0.6304], ["Si", 0.5019, 0.999, 0.6329], ["Si", 0.6593, 0.328, 0.6315], ["Si", 0.8314, 0.6666, 0.6321], ["Si", 0.8318, 0.1656, 0.6301], ["C", 0.1689, 0.6654, 0.6169], ["C", 0.3321, 0.9959, 0.6186], ["C", 0.1651, 0.167, 0.6164], ["C", 0.3314, 0.4984, 0.6156], ["C", 0.5021, 0.8349, 0.6167], ["C", 0.4958, 0.3286, 0.6161], ["C", 0.6643, 0.6639, 0.6165], ["C", 0.8328, 0.9992, 0.6159], ["C", 0.6645, 0.1653, 0.6167], ["C", 0.8294, 0.498, 0.6178], ["C", 0.0001, 0.8317, 0.6171], ["C", 0.9979, 0.3312, 0.6152], ["Si", 0.1676, 0.6669, 0.5731], ["Si", 0.3331, 0.9989, 0.5739], ["Si", 0.1664, 0.1668, 0.5728], ["Si", 0.3326, 0.4997, 0.5725], ["Si", 0.5004, 0.834, 0.573], ["Si", 0.4991, 0.332, 0.5728], ["Si", 0.6665, 0.6662, 0.5729], ["Si", 0.8331, 0.9999, 0.5726], ["Si", 0.6659, 0.1663, 0.5731], ["Si", 0.832, 0.4996, 0.5734], ["Si", 0.0002, 0.8328, 0.5733], ["Si", 0.9997, 0.3327, 0.5723], ["C", 0.1667, 0.5, 0.5583], ["C", 0.3333, 0.8333, 0.5583], ["C", 0.1667, 1.0, 0.5583], ["C", 0.3333, 0.3333, 0.5583], ["C", 0.5, 0.6667, 0.5583], ["C", 0.5, 0.1667, 0.5583], ["C", 0.6667, 0.5, 0.5583], ["C", 0.8333, 0.8333, 0.5583], ["C", 0.6667, 1.0, 0.5583], ["C", 0.8333, 0.3333, 0.5583], ["C", 0.0, 0.6667, 0.5583], ["C", 0.0, 0.1667, 0.5583], ["Si", 0.1667, 0.5, 0.5147], ["Si", 0.3333, 0.8333, 0.5147], ["Si", 0.1667, 1.0, 0.5147], ["Si", 0.3333, 0.3333, 0.5147], ["Si", 0.5, 0.6667, 0.5147], ["Si", 0.5, 0.1667, 0.5147], ["Si", 0.6667, 0.5, 0.5147], ["Si", 0.8333, 0.8333, 0.5147], ["Si", 0.6667, 1.0, 0.5147], ["Si", 0.8333, 0.3333, 0.5147], ["Si", 0.0, 0.6667, 0.5147], ["Si", 0.0, 0.1667, 0.5147], ["C", 0.1667, 0.6667, 0.5002], ["C", 0.3333, 0.0, 0.5002], ["C", 0.1667, 0.1667, 0.5002], ["C", 0.3333, 0.5, 0.5002], ["C", 0.5, 0.8333, 0.5002], ["C", 0.5, 0.3333, 0.5002], ["C", 0.6667, 0.6667, 0.5002], ["C", 0.8333, 0.0, 0.5002], ["C", 0.6667, 0.1667, 0.5002], ["C", 0.8333, 0.5, 0.5002], ["C", 0.0, 0.8333, 0.5002], ["C", 0.0, 0.3333, 0.5002], ["Si", 0.1667, 0.6667, 0.4568], ["Si", 0.3333, 0.0, 0.4568], ["Si", 0.1667, 0.1667, 0.4568], ["Si", 0.3333, 0.5, 0.4568], ["Si", 0.5, 0.8333, 0.4568], ["Si", 0.5, 0.3333, 0.4568], ["Si", 0.6667, 0.6667, 0.4568], ["Si", 0.8333, 0.0, 0.4568], ["Si", 0.6667, 0.1667, 0.4568], ["Si", 0.8333, 0.5, 0.4568], ["Si", 0.0, 0.8333, 0.4568], ["Si", 0.0, 0.3333, 0.4568], ["C", 1.0, 0.5, 0.4424], ["C", 0.1667, 0.8333, 0.4424], ["C", 0.0, 0.0, 0.4424], ["C", 0.1667, 0.3333, 0.4424], ["C", 0.3333, 0.6667, 0.4424], ["C", 0.3333, 0.1667, 0.4424], ["C", 0.5, 0.5, 0.4424], ["C", 0.6667, 0.8333, 0.4424], ["C", 0.5, 1.0, 0.4424], ["C", 0.6667, 0.3333, 0.4424], ["C", 0.8333, 0.6667, 0.4424], ["C", 0.8333, 0.1667, 0.4424], ["Si", 1.0, 0.5, 0.3989], ["Si", 0.1667, 0.8333, 0.3989], ["Si", 0.0, 0.0, 0.3989], ["Si", 0.1667, 0.3333, 0.3989], ["Si", 0.3333, 0.6667, 0.3989], ["Si", 0.3333, 0.1667, 0.3989], ["Si", 0.5, 0.5, 0.3989], ["Si", 0.6667, 0.8333, 0.3989], ["Si", 0.5, 1.0, 0.3989], ["Si", 0.6667, 0.3333, 0.3989], ["Si", 0.8333, 0.6667, 0.3989], ["Si", 0.8333, 0.1667, 0.3989], ["C", 0.1667, 0.6667, 0.3843], ["C", 0.3333, 0.0, 0.3843], ["C", 0.1667, 0.1667, 0.3843], ["C", 0.3333, 0.5, 0.3843], ["C", 0.5, 0.8333, 0.3843], ["C", 0.5, 0.3333, 0.3843], ["C", 0.6667, 0.6667, 0.3843], ["C", 0.8333, 0.0, 0.3843], ["C", 0.6667, 0.1667, 0.3843], ["C", 0.8333, 0.5, 0.3843], ["C", 0.0, 0.8333, 0.3843], ["C", 0.0, 0.3333, 0.3843], ["H", 0.1667, 0.6667, 0.3597], ["H", 0.3333, 0.0, 0.3597], ["H", 0.1667, 0.1667, 0.3597], ["H", 0.3333, 0.5, 0.3597], ["H", 0.5, 0.8333, 0.3597], ["H", 0.5, 0.3333, 0.3597], ["H", 0.6667, 0.6667, 0.3597], ["H", 0.8333, 0.0, 0.3597], ["H", 0.6667, 0.1667, 0.3597], ["H", 0.8333, 0.5, 0.3597], ["H", 0.0, 0.8333, 0.3597], ["H", 0.0, 0.3333, 0.3597], ["Si", 0.0014, 0.5021, 0.0006], ["Si", 0.1723, 0.8368, 0.001], ["Si", 0.0001, 0.9967, 0.9997], ["Si", 0.1652, 0.3351, 0.9997], ["Si", 0.3354, 0.6696, 0.0007], ["Si", 0.3313, 0.1697, 0.9995], ["Si", 0.5029, 0.5023, 0.9993], ["Si", 0.6694, 0.8365, 0.9985], ["Si", 0.4986, 0.0013, 0.9983], ["Si", 0.6681, 0.336, 0.9998], ["Si", 0.8349, 0.6668, 0.0005], ["Si", 0.8362, 0.1679, 0.9994], ["C", 0.1695, 0.6689, 0.0148], ["C", 0.3354, 0.0048, 0.0143], ["C", 0.1641, 0.1674, 0.014], ["C", 0.3349, 0.5015, 0.0135], ["C", 0.5026, 0.8358, 0.0137], ["C", 0.5001, 0.3351, 0.0139], ["C", 0.6683, 0.6692, 0.0136], ["C", 0.8346, 0.0001, 0.0139], ["C", 0.6675, 0.1672, 0.0127], ["C", 0.8347, 0.5013, 0.0148], ["C", 0.0027, 0.8328, 0.0144], ["C", 0.0003, 0.3348, 0.0144], ["Si", 0.1672, 0.667, 0.0582], ["Si", 0.3339, 0.0012, 0.0578], ["Si", 0.1657, 0.1666, 0.0576], ["Si", 0.3337, 0.5002, 0.0576], ["Si", 0.5008, 0.8339, 0.0575], ["Si", 0.4998, 0.3336, 0.0576], ["Si", 0.6667, 0.6671, 0.0576], ["Si", 0.8333, 0.9997, 0.0576], ["Si", 0.6665, 0.1664, 0.0571], ["Si", 0.8335, 0.5001, 0.058], ["Si", 0.0005, 0.8331, 0.058], ["Si", 0.9998, 0.3332, 0.0579], ["C", 0.1667, 0.5, 0.0723], ["C", 0.3333, 0.8333, 0.0723], ["C", 0.1667, 1.0, 0.0723], ["C", 0.3333, 0.3333, 0.0723], ["C", 0.5, 0.6667, 0.0723], ["C", 0.5, 0.1667, 0.0723], ["C", 0.6667, 0.5, 0.0723], ["C", 0.8333, 0.8333, 0.0723], ["C", 0.6667, 1.0, 0.0723], ["C", 0.8333, 0.3333, 0.0723], ["C", 0.0, 0.6667, 0.0723], ["C", 0.0, 0.1667, 0.0723], ["Si", 0.1667, 0.5, 0.1159], ["Si", 0.3333, 0.8333, 0.1159], ["Si", 0.1667, 1.0, 0.1159], ["Si", 0.3333, 0.3333, 0.1159], ["Si", 0.5, 0.6667, 0.1159], ["Si", 0.5, 0.1667, 0.1159], ["Si", 0.6667, 0.5, 0.1159], ["Si", 0.8333, 0.8333, 0.1159], ["Si", 0.6667, 1.0, 0.1159], ["Si", 0.8333, 0.3333, 0.1159], ["Si", 0.0, 0.6667, 0.1159], ["Si", 0.0, 0.1667, 0.1159], ["C", 0.1667, 0.6667, 0.1304], ["C", 0.3333, 0.0, 0.1304], ["C", 0.1667, 0.1667, 0.1304], ["C", 0.3333, 0.5, 0.1304], ["C", 0.5, 0.8333, 0.1304], ["C", 0.5, 0.3333, 0.1304], ["C", 0.6667, 0.6667, 0.1304], ["C", 0.8333, 0.0, 0.1304], ["C", 0.6667, 0.1667, 0.1304], ["C", 0.8333, 0.5, 0.1304], ["C", 0.0, 0.8333, 0.1304], ["C", 0.0, 0.3333, 0.1304], ["Si", 0.1667, 0.6667, 0.1738], ["Si", 0.3333, 0.0, 0.1738], ["Si", 0.1667, 0.1667, 0.1738], ["Si", 0.3333, 0.5, 0.1738], ["Si", 0.5, 0.8333, 0.1738], ["Si", 0.5, 0.3333, 0.1738], ["Si", 0.6667, 0.6667, 0.1738], ["Si", 0.8333, 0.0, 0.1738], ["Si", 0.6667, 0.1667, 0.1738], ["Si", 0.8333, 0.5, 0.1738], ["Si", 0.0, 0.8333, 0.1738], ["Si", 0.0, 0.3333, 0.1738], ["C", 1.0, 0.5, 0.1882], ["C", 0.1667, 0.8333, 0.1882], ["C", 0.0, 0.0, 0.1882], ["C", 0.1667, 0.3333, 0.1882], ["C", 0.3333, 0.6667, 0.1882], ["C", 0.3333, 0.1667, 0.1882], ["C", 0.5, 0.5, 0.1882], ["C", 0.6667, 0.8333, 0.1882], ["C", 0.5, 1.0, 0.1882], ["C", 0.6667, 0.3333, 0.1882], ["C", 0.8333, 0.6667, 0.1882], ["C", 0.8333, 0.1667, 0.1882], ["Si", 1.0, 0.5, 0.2318], ["Si", 0.1667, 0.8333, 0.2318], ["Si", 0.0, 0.0, 0.2318], ["Si", 0.1667, 0.3333, 0.2318], ["Si", 0.3333, 0.6667, 0.2318], ["Si", 0.3333, 0.1667, 0.2318], ["Si", 0.5, 0.5, 0.2318], ["Si", 0.6667, 0.8333, 0.2318], ["Si", 0.5, 1.0, 0.2318], ["Si", 0.6667, 0.3333, 0.2318], ["Si", 0.8333, 0.6667, 0.2318], ["Si", 0.8333, 0.1667, 0.2318], ["C", 0.1667, 0.6667, 0.2463], ["C", 0.3333, 0.0, 0.2463], ["C", 0.1667, 0.1667, 0.2463], ["C", 0.3333, 0.5, 0.2463], ["C", 0.5, 0.8333, 0.2463], ["C", 0.5, 0.3333, 0.2463], ["C", 0.6667, 0.6667, 0.2463], ["C", 0.8333, 0.0, 0.2463], ["C", 0.6667, 0.1667, 0.2463], ["C", 0.8333, 0.5, 0.2463], ["C", 0.0, 0.8333, 0.2463], ["C", 0.0, 0.3333, 0.2463], ["H", 0.1667, 0.6667, 0.2709], ["H", 0.3333, 0.0, 0.2709], ["H", 0.1667, 0.1667, 0.2709], ["H", 0.3333, 0.5, 0.2709], ["H", 0.5, 0.8333, 0.2709], ["H", 0.5, 0.3333, 0.2709], ["H", 0.6667, 0.6667, 0.2709], ["H", 0.8333, 0.0, 0.2709], ["H", 0.6667, 0.1667, 0.2709], ["H", 0.8333, 0.5, 0.2709], ["H", 0.0, 0.8333, 0.2709], ["H", 0.0, 0.3333, 0.2709], ["O", 0.6731, 0.3535, 0.9628], ["O", 0.3219, 0.4959, 0.9147], ["O", 0.5285, 0.5994, 0.7183], ["Al", 0.8991, 0.4836, 0.8781], ["Zr", 0.3223, 0.5022, 0.6993], ["Zr", 0.6778, 0.6968, 0.7556], ["O", 0.1807, 0.7919, 0.7406], ["O", 0.7777, 0.3001, 0.7152], ["Al", 0.3949, 0.8764, 0.8111], ["Al", 0.5456, 0.2762, 0.8818], ["Zr", 0.5433, 0.4019, 0.7034], ["O", 0.7214, 0.3773, 0.896], ["O", 0.2026, 0.7172, 0.9134], ["O", 0.0846, 0.1507, 0.9102], ["O", 0.4787, 0.4781, 0.6667], ["O", 0.9076, 0.6141, 0.9099], ["O", 0.1505, 0.9081, 0.8928], ["O", 0.3688, 0.6699, 0.6681], ["O", 0.908, 0.8817, 0.9059], ["Zr", 0.1725, 0.6013, 0.7532], ["Zr", 0.1334, 0.4998, 0.9294], ["O", 0.0445, 0.6481, 0.8553], ["O", 0.0021, 0.492, 0.6665], ["Al", 0.6117, 0.1569, 0.6979], ["Al", 0.1945, 0.7822, 0.8753], ["Al", 0.8566, 0.8428, 0.6888], ["O", 0.1368, 0.4228, 0.727], ["O", 0.3377, 0.6786, 0.9616], ["O", 0.3108, 0.7012, 0.7953], ["O", 0.8499, 0.1612, 0.9619], ["O", 0.7881, 0.643, 0.8538], ["O", 0.3603, 0.9763, 0.7837], ["Zr", 0.6057, 0.583, 0.8286], ["Zr", 0.5131, 0.6756, 0.9295], ["Al", 0.3477, 0.8349, 0.9407], ["O", 0.8334, 0.1743, 0.6677], ["O", 0.2407, 0.0774, 0.7485], ["O", 0.8699, 0.0182, 0.7826], ["Zr", 0.9657, 0.3393, 0.6956], ["Al", 0.7878, 0.7901, 0.8741], ["O", 0.4782, 0.9845, 0.9613], ["O", 0.6725, 0.8389, 0.9598], ["O", 0.1852, 0.8379, 0.9626], ["O", 0.1566, 0.808, 0.6708], ["O", 0.0265, 0.1525, 0.7221], ["Zr", 0.1669, 0.0991, 0.7044], ["O", 0.372, 0.4857, 0.8353], ["O", 0.9908, 0.9732, 0.9619], ["O", 0.9856, 0.5539, 0.7819], ["Zr", 0.6341, 0.2743, 0.821], ["O", 0.7556, 0.0198, 0.8937], ["O", 0.3478, 0.6835, 0.7253], ["O", 0.7933, 0.7479, 0.7991], ["O", 0.5116, 0.5847, 0.7868], ["Zr", 0.9198, 0.6334, 0.8171], ["O", 0.3104, 0.1542, 0.6691], ["Zr", 0.0506, 0.2233, 0.7656], ["O", 0.6321, 0.2105, 0.7754], ["O", 0.0119, 0.508, 0.9633], ["O", 0.0058, 0.4186, 0.8959], ["O", 0.3153, 0.1785, 0.9623], ["Zr", 0.2851, 0.2903, 0.9294], ["O", 0.5092, 0.512, 0.9606], ["O", 0.4758, 0.8326, 0.9096], ["Al", 0.0663, 0.7387, 0.706], ["O", 0.0087, 0.8655, 0.7141], ["O", 0.6854, 0.8379, 0.6684], ["O", 0.5572, 0.1366, 0.8623], ["Zr", 0.8748, 0.0393, 0.9312], ["Zr", 0.8095, 0.4174, 0.7545], ["O", 0.8286, 0.4032, 0.84], ["O", 0.6212, 0.0292, 0.7253], ["O", 0.0598, 0.8533, 0.7985], ["O", 0.6561, 0.6526, 0.9059], ["Al", 0.3453, 0.5595, 0.8012], ["O", 0.7144, 0.4794, 0.7991], ["O", 0.5339, 0.3674, 0.8479], ["O", 0.7588, 0.8468, 0.7214], ["O", 0.1966, 0.4239, 0.7829], ["O", 0.6296, 0.3086, 0.6698], ["O", 0.5029, 0.2056, 0.7235], ["O", 0.8296, 0.6802, 0.67], ["O", 0.4314, 0.2476, 0.7965], ["Zr", 0.0163, 0.797, 0.932], ["O", 0.9429, 0.9392, 0.85], ["O", 0.1672, 0.3456, 0.9614], ["O", 0.1148, 0.138, 0.8039], ["O", 0.9907, 0.5544, 0.7227], ["Al", 0.4345, 0.1524, 0.7625], ["O", 0.8387, 0.6662, 0.9624], ["Zr", 0.2992, 0.2677, 0.8265], ["Zr", 0.5796, 0.9418, 0.8681], ["Al", 0.1826, 0.9121, 0.7676], ["O", 0.9951, 0.0002, 0.668], ["O", 0.3346, 0.324, 0.7167], ["Al", 0.9528, 0.944, 0.8082], ["O", 0.4757, 0.3301, 0.9116], ["O", 0.5887, 0.9875, 0.8159], ["O", 0.2474, 0.1602, 0.8643], ["O", 0.1585, 0.3455, 0.6685], ["O", 0.5216, 0.003, 0.6712], ["O", 0.6291, 0.7762, 0.8539], ["O", 0.5856, 0.8284, 0.7598], ["Al", 0.0793, 0.0225, 0.8799], ["Zr", 0.6944, 0.4917, 0.9303], ["O", 0.7026, 0.5172, 0.7372], ["Zr", 0.6938, 0.0377, 0.771], ["Zr", 0.5563, 0.8308, 0.707], ["O", 0.35, 0.8481, 0.8514], ["O", 0.8856, 0.258, 0.766]]}, "definitions": "The barrier for holes is the channel's valence edge less the insulator's, and that for electrons is the insulator's conduction edge less the channel's. By our own rule, the glass's valence edge passes over one filled level for every 20 anions, which in oxides usually puts it 0.2 to 0.7 eV under the highest, and with nitrogen can put it further. Its conduction edge passes over up to as many empty levels that are spread over fewer than ten atoms.", "run_times": ["r²SCAN and HSE06 on the channel's crystal (8 atoms): 8 s on 16 vCPUs (Intel Xeon).", "melt, quench and vibrations of the glass with PET-MAD, 6 runs (112 atoms): 2,454 to 3,212 s each on 4 vCPUs (AMD EPYC).", "r²SCAN relaxation of the glass in the DFT code, 6 runs (112 atoms): 98 to 473 s each on 16 vCPUs (AMD EPYC, Intel Xeon).", "levels of the glass in the DFT code, once with HSE06 and twice with dielectric-dependent PBE0, 6 runs (112 atoms): 279 to 484 s each on 16 vCPUs (AMD EPYC, Intel Xeon).", "melt and quench of the insulator on the channel with PET-MAD, 10 runs (278 atoms): 1,175 to 3,281 s each on 16 vCPUs (AMD EPYC, Intel Xeon).", "r²SCAN relaxation of the stack in the DFT code, 10 runs (374 atoms): 157 to 358 s each on 16 vCPUs (AMD EPYC, Intel Xeon)."]}